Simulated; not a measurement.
{"formula": "Ca2NiPt2", "space_group": "Immm", "property": "electron–phonon coupling and superconductivity", "method": {"name": "Harmonic phonons and their coupling to the electrons by linear response in r²SCAN, without spin–orbit coupling, and then the isotropic Eliashberg equations, with an assumed μ* of 0.13, the conventional value (arXiv:cond-mat/9604124), which we take at the phonons' root mean square energy", "program": "dft", "known_error": "In our tests on 39 superconductors it gave 0.3 to 5.5 times the measured transition temperature, and typically 1.3 times, on 20 its λ was typically 1.5 times the value inferred from experiment, and a few metals that hardly superconduct, or don't, got transitions of up to 12 K."}, "notes": ["The mesh of phonons stands for a supercell 12 Å wide. The electrons' smearing of 0.4 eV, with which the phonons were calculated, can hide a weak charge-density wave. For the sums over the Fermi surface, the phonons and their coupling were interpolated onto a much denser mesh.", "With an eighth of the points on the mesh for the Fermi surface, λ comes out within 1%. The full mesh's density of states is within 3% of the converged one. The phonons' own mesh wasn't refined. At q = (0, 0.5, 0.5) and q = (0.5, 0, 0.5) in the reciprocal axes of the cell that is given, where a distortion would double the primitive cell, the phonons are merely interpolated, so an instability there could be missed.", "Spin–orbit coupling is left out, which may matter with Pt.", "A transition temperature of zero means that none was found down to 0.1 K."], "structure": {"cell": {"a": 4.241, "b": 5.418, "c": 8.665}, "sites": [["Ca", "4i", 0, 0, 0.3036], ["Ni", "2b", 0, 0.5, 0.5], ["Pt", "4g", 0, 0.251, 0]], "relaxed_in": "r²SCAN", "starting_structure": "a calculated one from the Open Quantum Materials Database"}, "values": {"electron_phonon_coupling_lambda": 0.17, "lambda_by_the_element_that_moves": {"Ca": 0.04, "Ni": 0.04, "Pt": 0.1}, "three_lowest_branches_share_of_lambda_percent": 39, "most_strongly_coupled_share_of_the_zone_that_gives_half_of_lambda_percent": 30, "superconducting_temperature_K": 0.0, "superconducting_temperature_at_other_mu_star_K": {"0.10": 0, "0.16": 0}, "superconducting_temperature_anisotropic_K": 0.0, "sommerfeld_coefficient_with_phonon_enhancement_mJ_per_K2_per_mol_of_formula_units": 5.6, "states_of_both_spins_at_fermi_level_per_eV_per_atom": 0.41, "plasma_energy_eV": 3.5, "root_mean_square_fermi_speed_1e6_m_per_s": 0.47, "coupling_weighted_logarithmic_mean_phonon_energy_meV": 13, "coupling_weighted_root_mean_square_phonon_energy_meV": 16, "lambda_times_mean_square_phonon_energy_meV2": 44, "phonon_energy_below_which_half_of_lambda_lies_meV": 12, "highest_phonon_energy_meV": 34}, "ground_state": {"method": "r²SCAN", "program": "dft", "energy_above_hull_meV_per_atom": 12, "magnetic_order": "none"}, "run_times": {"this_property": ["r²SCAN single point, 2 runs (5 atoms): 4 s (120 k-points) and 17 s (864 k-points) on 4 vCPUs (Intel Xeon).", "r²SCAN relaxation (5 atoms, 432 k-points, 2 steps): 10 s on 4 vCPUs (Intel Xeon).", "r²SCAN DFPT electron–phonon coupling with its ground state, Boltzmann resistivity and Eliashberg equations (5 atoms, 432 k-points, 16-point q-mesh, 8,192-point fine k- and q-mesh): 49 min on 60 vCPUs (Intel Xeon).", "Together these used 49 vCPU-hours."]}}